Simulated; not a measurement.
{"formula": "AmS2I2", "space_group": "P-1", "property": "relaxed structure and formation energy", "method": {"name": "r²SCAN+rVV10", "program": "dft", "known_error": "On compounds of Pa to Cm in our tests, with or without rVV10, it missed over 50 measured formation enthalpies by 0.07 to 0.08 eV per atom and 147 volumes by 2.2% on average."}, "notes": ["DFT took every step of the relaxation. No distortion of lower symmetry was looked for, except any that an order of spins or orbitals brings, so the crystal may be unstable against one.", "The values with spin–orbit coupling rest on a further run, with no atom moved and the spins started along c. All the others leave it out. With Pa to Cm we haven't tested the coupling's effect on the formation energy against measurement, and it can differ much between functionals and between programs.", "The hull is built from a list of measured and predicted phases of these elements, in the same method. Most of those were relaxed by a learned potential and then loosely by DFT, which in a few left the potential's cell as it was.", "In our tests the cohesive energies of Th to Cm missed by up to 1 eV per atom.", "The density takes Am's mass number as 243.", "A label such as S1 counts that element's sites, in the structure's order.", "Nearly all the compounds of Am from which the hull is built are copies of like elements' compounds, so a missing competing phase is likelier than usual.", "A partly filled 5f shell has several states in r²SCAN, and a calculation can end in one that is up to 0.1 eV per atom above the lowest, with another gap and another ranking of the magnetic orders. In our tests against measurement, r²SCAN bound trivalent americium too weakly, by about 0.8 eV for each Am atom, and tetravalent by 0.4. So it can make americium divalent where it really isn't.", "The moments on americium are the spins alone, without the orbital moment. In trivalent americium, the usual kind, the orbital moment cancels the spin, so americium may really have no moment.", "Americium has no stable isotope, so this crystal is radioactive.", "Its gap is called direct or indirect in the zone of the magnetic cell, which is twice as large as the crystal's primitive cell and folds its bands. r²SCAN puts the filled 5f levels of americium too high and the empty ones too low, so the real gap may be much wider than r²SCAN's, as it was by 1.5 to 2 eV in our tests of three dioxides.", "r²SCAN+rVV10 can choose the wrong magnetic order, or give one to a crystal that really has none."], "caution": "Some of these results are doubtful; see the notes after them.", "structure": {"cell": {"a": 7.436, "b": 7.509, "c": 8.055, "alpha": 65.72, "beta": 61.51, "gamma": 60.56}, "sites": [["Am", "2i", 0.1482, 0.146, 0.004], ["S", "2i", 0.1555, 0.043, 0.6985], ["S", "2i", 0.3001, 0.7848, 0.8727], ["I", "2i", 0.0525, 0.4265, 0.2586], ["I", "2i", 0.4059, 0.7852, 0.2707]], "relaxed_in": "r²SCAN+rVV10", "before_relaxation": {"source": "a guess, made by putting other elements into another crystal's structure, with its cell estimated from like compounds, by learned potentials and a fit to DFT's volumes", "space_group": "P-1", "cell": {"a": 7.781, "b": 7.787, "c": 8.592, "alpha": 67.37, "beta": 63.94, "gamma": 61.24}, "sites": [["Am", "2i", 0.1441, 0.1437, 0.0001], ["S", "2i", 0.1253, 0.0435, 0.7247], ["S", "2i", 0.2779, 0.7928, 0.8843], ["I", "2i", 0.0381, 0.4194, 0.2494], ["I", "2i", 0.4267, 0.8093, 0.2497]]}}, "values": {"formation_energy_eV_per_atom": -1.012, "energy_above_hull_meV_per_atom": 56, "cohesive_energy_eV_per_atom": 3.35, "band_gap_eV": 0.06, "gap_is_direct": false, "least_direct_gap_eV": 0.32, "density_g_per_cm3": 5.56, "volume_Å3_per_atom": 33.49, "magnetic_order": "antiferromagnetic", "kind_of_order_is_decided_in_this_method": false, "net_moment_μB_per_formula_unit": 0.0, "formation_energy_with_spin_orbit_eV_per_atom": -1.033, "band_gap_with_spin_orbit_eV": 0.0, "dimensions_of_bonding": 2, "is_polar": false, "nearest_neighbours_Å": {"S–S": 2.01, "Am–S": 2.82, "Am–I": 3.11}, "neighbours": {"Am": "4 S (2 at 2.82 and 2 at 2.84 Å) and 4 I at 3.11 to 3.15 Å", "S1": "1 S at 2.01 Å and 2 Am at 2.84 Å", "S2": "1 S at 2.01 Å and 2 Am at 2.82 Å", "I1": "2 Am at 3.12 and 3.14 Å (96° apart)", "I2": "2 Am at 3.11 and 3.15 Å (93° apart)"}, "shortest_distances_of_other_pairs_Å": {"Am–Am": 3.83}, "lowest_mixture_of_other_formulas": [{"formula": "AmI3", "space_group": "Cmcm", "share_of_atoms": 0.533, "formation_energy_eV_per_atom": -1.357, "structure_is_by_analogy": true}, {"formula": "S", "share_of_atoms": 0.267}, {"formula": "AmS2", "space_group": "P2_1/c", "share_of_atoms": 0.2, "formation_energy_eV_per_atom": -1.724, "structure_is_by_analogy": true}], "energy_above_that_mixture_meV_per_atom": 56}, "notes_on_the_results": {"notes": ["Through its 4 S and 4 I, Am shares a face with 1 Am, and edges with 2 Am.", "The strongest bonds, judged by their lengths, form layers, and the shortest contact between those is S–I at 3.67 Å.", "The formation energy is relative to double hcp Am (antiferromagnetic in r²SCAN+rVV10, unlike the real metal), orthorhombic S₈ and solid I₂.", "Another structure of this formula, one built by analogy with a form of NpS₂I₂, in space group C2/m, lies 8 meV per atom above the crystal.", "The magnetic order is undecided, since the lowest states are too close to rank with confidence.", "With spin–orbit coupling it has no gap, as the valence and conduction bands touch."]}, "run_times": {"relaxation_and_ground_state": ["r²SCAN+rVV10 single point, 32 runs (spin-polarised): from 24 s (10 atoms, 144 k-points, light settings) to 3.0 min (40 atoms, 45 k-points, light settings) on 16 vCPUs, summing to 37 min.", "r²SCAN+rVV10 relaxation, 4 runs (spin-polarised): from 71 s (10 atoms, 5×5×5 k-mesh, 3 steps) to 14 min (10 atoms, 100 k-points, 13 steps) on 16 vCPUs, summing to 25 min.", "r²SCAN+rVV10 single point with band energies, 4 runs (20 atoms, spin-polarised): from 2.7 min (60 k-points, bands at 14 k-points) to 10 min (147 k-points, bands at 227 k-points) on 16 vCPUs, summing to 25 min.", "r²SCAN+rVV10+SOC single point with band energies (20 atoms, 60 k-points, bands at 14 k-points): 28 min on 16 vCPUs (Intel Xeon).", "Together these used 31 vCPU-hours."]}}